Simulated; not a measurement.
{"formula": "La5BiTe4", "space_group": "I4/mmm", "property": "electron–phonon coupling and superconductivity", "method": {"name": "Harmonic phonons and their coupling to the electrons by linear response in PBEsol, with spin–orbit coupling, and then the isotropic Eliashberg equations, with an assumed μ* of 0.13, the conventional value (arXiv:cond-mat/9604124), which we take at the phonons' root mean square energy", "program": "dft", "known_error": "In our tests on 11 heavy superconductors it gave 0.4 to 3.4 times the measured transition temperatures, and typically 0.8 times."}, "notes": ["The mesh of phonons stands for a supercell 14 Å wide. The electrons' smearing of 0.4 eV, with which the phonons were calculated, can hide a weak charge-density wave. For the sums over the Fermi surface, the phonons and their coupling were interpolated onto a much denser mesh.", "A transition temperature of zero means that none was found down to 0.1 K.", "It's in PBEsol since we don't run r²SCAN's linear response with spin–orbit coupling."], "caution": "Some of these results are doubtful; see the notes after them.", "structure": {"cell": {"a": 4.59, "c": 32.511}, "sites": [["La", "2a", 0, 0, 0], ["La", "4e", 0, 0, 0.2006], ["La", "4e", 0, 0, 0.3998], ["Bi", "2b", 0, 0, 0.5], ["Te", "4e", 0, 0, 0.1005], ["Te", "4e", 0, 0, 0.3]], "relaxed_in": "r²SCAN+rVV10", "starting_structure": "a calculated one from the Alexandria database"}, "values": {"electron_phonon_coupling_lambda": 0.32, "lambda_by_the_element_that_moves": {"La": 0.18, "Bi": 0.03, "Te": 0.1}, "three_lowest_branches_share_of_lambda_percent": 13, "most_strongly_coupled_share_of_the_zone_that_gives_half_of_lambda_percent": 44, "superconducting_temperature_K": 0.0, "superconducting_temperature_at_other_mu_star_K": {"0.10": 0, "0.16": 0}, "superconducting_temperature_anisotropic_K": 0.0, "sommerfeld_coefficient_with_phonon_enhancement_mJ_per_K2_per_mol_of_formula_units": 18, "states_of_both_spins_at_fermi_level_per_eV_per_atom": 0.59, "plasma_energy_eV": 4.1, "root_mean_square_fermi_speed_1e6_m_per_s": 0.6, "coupling_weighted_logarithmic_mean_phonon_energy_meV": 9.7, "coupling_weighted_root_mean_square_phonon_energy_meV": 11, "lambda_times_mean_square_phonon_energy_meV2": 40, "phonon_energy_below_which_half_of_lambda_lies_meV": 10, "highest_phonon_energy_meV": 19}, "ground_state": {"method": "r²SCAN+rVV10", "program": "dft", "energy_above_hull_meV_per_atom": 3, "magnetic_order": "none"}, "notes_on_the_results": {"notes": ["The values aren't for the structure given, but for the one to which it relaxes again in PBEsol without dispersion forces or spin–orbit coupling, where its volume is 3.2% smaller.", "With an eighth of the points on the mesh for the Fermi surface, λ comes out 2% lower. The full mesh's density of states is within 3% of the converged one. The phonons' own mesh wasn't refined. The phonons were calculated directly at none of the wavevectors that would double the primitive cell, so an instability there could be missed."]}, "run_times": {"this_property": ["PBEsol single point, 2 runs (10 atoms): 9 s (25 k-points) and 15 s (256 k-points) on 4 vCPUs.", "PBEsol relaxation (10 atoms, 128 k-points, 5 steps): 38 s on 4 vCPUs (Intel Xeon).", "PBEsol+SOC DFPT electron–phonon coupling with its ground state, Boltzmann resistivity and Eliashberg equations (10 atoms, 72 k-points, 9-point q-mesh, 1,944-point fine k- and q-mesh): 1.9 h on 60 vCPUs (Intel Xeon).", "Together these used 113 vCPU-hours."]}}